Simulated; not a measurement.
{"formula": "FeIr2", "space_group": "Cm", "property": "orbital make-up of the electronic states", "method": {"name": "r²SCAN, with Löwdin's projections of the states", "program": "our DFT code", "known_error": "In our tests on 61 crystals, our DFT code and VASP agreed within 0.05 eV on a centre and 1 point on a share nine times in ten, but another choice of orbitals often changes a share by 10 to 60% of itself, and typically moves a centre by 0.1 eV, or by 0.3 for an early metal's d and 0.7 for a metal's p."}, "notes": ["Our DFT code projects the states on free atoms' orbitals, made orthogonal by Löwdin's method, and our own script averages over energy, so counts and shares are approximate.", "A shell's centre is the mean energy of the middle 80% of its filled states, over all its element's atoms, and its marks are the means around their 10% and 90% points. Its count includes its share of the bonds, so a formally empty shell has one too.", "Energies are from the Fermi level, and states are counted down to −12 eV. A shell may have gaps between its marks, so its centre is a mean and needn't be a level. Weight in a distant band can pull a mark far out, and the centre too.", "Densities of states are of both spins, and are converged to about 5%, except beside narrow peaks and in dips. Those at the Fermi level are averaged over about 0.1 eV, so beside a steep edge they take in its tail.", "The rest of the states lies in shells that aren't named, such as most elements' outer s, or in no orbital, as between the atoms. Most metals' empty p shells aren't projected on, so their neighbours' counts and shares take in part of that weight.", "These states are calculated without spin–orbit coupling, which would split Ir 5d.", "The remaining notes are on the crystal's structure and ground state.", "r²SCAN puts the magnetic metals Cr, Fe and Co too low in energy beside many of their compounds, so one that has been made can seem unstable, most of all where that element is among its competing phases.", "r²SCAN can give a metal moments that are too large, or that the real one lacks, and can choose the wrong order."], "values": {"filled_shells": {"Fe 3d": {"electrons_per_atom": 6.5, "centre_eV": -3.24, "lower_mark_eV": -5.5, "upper_mark_eV": -0.8}, "Ir 5d": {"electrons_per_atom": 7.9, "centre_eV": -3.76, "lower_mark_eV": -6.6, "upper_mark_eV": -0.9}}, "states_at_the_fermi_level_per_eV_per_atom": 0.7, "mean_states_per_eV_per_atom_in_ranges_from_the_fermi_level": {"−1.5 to 0 eV": 0.99, "−0.3 to 0 eV": 0.68, "0 to 0.3 eV": 0.62, "0 to 1.5 eV": 0.91}, "shares_at_the_fermi_level_percent": {"Ir 5d": 66, "Fe 3d": 22, "the rest": 12}, "states_at_the_fermi_level_per_eV_per_atom_of_its_element": {"Fe 3d": 0.47, "Ir 5d": 0.69}}, "structure": {"cell": {"a": 9.772, "b": 2.71, "c": 6.382, "beta": 104.5}, "sites": [["Fe", "2a", 0, 0, 0], ["Fe", "2a", 0.3303, 0, 0.6766], ["Ir", "2a", 0.0527, 0, 0.6213], ["Ir", "2a", 0.3876, 0, 0.2829], ["Ir", "2a", 0.6657, 0, 0.3398], ["Ir", "2a", 0.7245, 0, 0.9485]], "relaxed_in": "r²SCAN", "starting_structure": "a calculated one from the Alexandria database"}, "ground_state": {"method": "r²SCAN", "program": "our DFT code", "energy_above_hull_meV_per_atom": 36, "magnetic_order": "antiferromagnetic"}, "notes_on_the_results": {"notes": ["Within 1.5 eV of the Fermi level the density of states, per eV and atom and averaged over about 0.1 eV, is highest (1.22) at the upper end of that range. Within 1.5 eV of the Fermi level it is lowest (0.58) at +0.20 eV."]}, "run_times": {"this_property": ["Our DFT code, r²SCAN single point with density of states (12 atoms, 312 k-points, 1,848-point k-mesh for the density of states, spin-polarised): 2.0 min on 16 vCPUs (AMD EPYC)."]}}